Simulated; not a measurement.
{"subject": "Diffusion of one In adatom on bare anatase TiO₂(101)", "series": ["Adatoms on bare anatase TiO₂(101), in which the adatom changes", "In adatoms on bare faces of compounds and semiconductors, in which the substrate changes"], "substrate": "The cell has Ti₄₈O₉₆ and one adatom, in 11.33 × 10.25 Å at 90°, and is 28.3 Å high. The slab was cut from the bulk crystal, with 4 corrugated layers, of which the lowest is held. Its back is bare. Its lattice constants are r²SCAN+rVV10's. The clean slab was relaxed in each semilocal method, also from one random shake, which found nothing lower by over 0.02 eV.", "method": {"r²SCAN+rVV10": "Plane-wave PAW in the DFT code, with a cutoff of 570 eV (the middle of a smooth one), 2 × 2 k-points shifted off Γ, Gaussian smearing of 0.01 eV extrapolated to zero, and a dipole correction. Spin is collinear, with a free moment. Each site and saddle is converged to 0.03 eV/Å on DFT's own forces, and each saddle's DFT curvature along its path is negative or nearly zero, unless a doubt says otherwise. Forces had an SCF tolerance of 1e-6 eV an atom, which is looser than the default. Each energy had the default, and the program's search for lower electronic states.", "rev-vdW-DF2": "Converged in the same way in the same cell, with a cutoff of 510 eV. Its points began at r²SCAN+rVV10's, and it had no search of its own for other sites or paths.", "PBEsol": "Converged in the same way in the same cell, with a cutoff of 510 eV. Its points began at r²SCAN+rVV10's, and it had no search of its own for other sites or paths.", "HSE06+D3(BJ)": "Single points on r²SCAN+rVV10's structures, at 510 eV, with the search for lower electronic states. D3 has its published weights, under which its coefficients can jump along a path, so the barriers are HSE06's without it. Only each route's highest saddle was repeated.", "search": "The learned potential PET-MAD-S v1.6.0, corrected to this case's 52 r²SCAN+rVV10 points, proposed the structures. From 14 unlike places it found 1 site and traced 2 paths between sites. Exchange with the surface's atoms isn't covered. Every energy here is DFT's, but which sites a saddle joins, and the stability of each point in other directions, rest on that corrected potential. One more round let routes stop at minima beneath the surface that lie above the lowest site, and gave no clearly lower route on the corrected potential.", "left_out": "The energies have no zero-point or thermal part, and no spin–orbit coupling. The cell is neutral, and the surface has no defects but those named."}, "known_errors": ["Against 87 measured barriers on flat faces, mostly of metals, r²SCAN+rVV10's median error is 26% (0.08 eV), more often too high than too low, which misses our mark of 20%. Between cases that share an adatom or a substrate and differ by over 0.1 eV, it has the right order in 169 of 186 pairs, with a mean error of 47% of the mean difference. The measurements have errors too, and those of different laboratories sometimes differ severalfold. Only 9 of them aren't on metals (Ge(001), Si(001), TiO2(110), graphene), and there the median error is 31% (0.09 eV), or 26% in PBEsol.", "Against 26 measured adsorption energies of metal atoms, nearly all on metals, r²SCAN+rVV10's median error is 26% (0.53 eV; always guessing the measured median gives 15%), and it binds too strongly in 21. That misses our mark of 10%.", "A harder search from other starts, begun on another potential, was made for 19 random cases of this sort (4 slower ones, on the less symmetric faces above all, had not ended, and may do worse). It changed 1 of 18 barriers by over 0.03 eV (+0.12 eV), and 3 more had a value in only one of the searches. Rearranged structures are only met by chance, and it met one over 0.1 eV below the usual search's lowest in 4 of those cases. In one its lowest site was 0.1 eV (3%) lower.", "Thicker or wider slabs of this sort weren't tried with an adatom."], "meanings": "An adsorption energy is from the clean slab and the free atom, and is negative where the atom binds. A barrier for hopping is the highest saddle on the lowest route that was found from the adatom's lowest site to a copy of it, less that site's energy. A structure counts as rearranged, and not as a site, if an atom of the slab has left its place, or if the adatom lies over 2 Å below where it would touch the slab from above (by covalent radii).", "doubts": ["Some of these results are doubtful; see the notes after them."], "energies_eV": {"barrier for hopping, in the easiest direction": {"r²SCAN+rVV10": 0.464, "rev-vdW-DF2": 0.35, "PBEsol": 0.436, "HSE06": 0.388}, "barrier for hopping, in any other direction": {"r²SCAN+rVV10": 0.944, "rev-vdW-DF2": 0.781, "PBEsol": 0.875, "HSE06": 0.851}, "adsorption energy": {"r²SCAN+rVV10": -2.567, "rev-vdW-DF2": -2.471, "PBEsol": -2.549, "HSE06+D3(BJ)": -2.246}}, "agreement_between_methods": ["The barrier for hopping spans 0.114 eV among these 4 methods, or 28% of their mean size.", "The adsorption energy spans 0.321 eV among these 4 methods, or 13% of their mean size.", "They agree on the sign of each energy that more than one of them gives."], "rates_per_second": {"about": "At 25, 100, 250 and 400 °C, for crossing one copy of that saddle from the site that its barrier counts from, by transition-state theory with no tunnelling or recrossing. Every method takes r²SCAN+rVV10's prefactors, which treat the adatom alone, on a held slab, as a quantum harmonic oscillator. The prefactors haven't been checked against measurements, and an error of 0.1 eV in a barrier changes a rate 49-fold at 25 °C and 5.6-fold at 400 °C.", "hopping, in the easiest direction": {"prefactor": "1.8e12, 1.8e12, 1.8e12, 1.8e12 (from vibrations of 1.3, 2.7 and 3.4 THz at the site, and 1.6 and 4.3 THz across the saddle)", "r²SCAN+rVV10": "2.6e4, 9.7e5, 6.0e7, 6.0e8", "rev-vdW-DF2": "2.2e6, 3.3e7, 7.6e8, 4.3e9", "PBEsol": "7.6e4, 2.3e6, 1.1e8, 9.7e8", "HSE06": "4.9e5, 1.0e7, 3.3e8, 2.2e9", "fastest_over_slowest": "85, 35, 13, 7.1"}, "hopping, in any other direction": {"prefactor": "2.9e12, 2.9e12, 2.9e12, 2.9e12 (from vibrations of 1.3, 2.7 and 3.4 THz at the site, and 1.1 and 4.0 THz across the saddle)", "r²SCAN+rVV10": "3.2e-4, 5.1e-1, 2.3e3, 2.4e5", "rev-vdW-DF2": "1.8e-1, 8.1e1, 8.6e4, 4.1e6", "PBEsol": "4.6e-3, 4.4e0, 1.1e4, 8.0e5", "HSE06": "1.2e-2, 9.2e0, 1.8e4, 1.2e6", "fastest_over_slowest": "5.7e2, 1.6e2, 37, 17"}}, "routes_in_r²SCAN+rVV10": {"barrier for hopping, in the easiest direction": "The route runs along [010]. On the corrected potential the route has 1 move, of 3.8 Å, and advances by (3.8, 0.0) Å.", "barrier for hopping, in any other direction": "The route runs across [010]. On the corrected potential the route has 1 move, of 5.5 Å, and advances by (1.9, 5.1) Å."}, "sites_and_saddles_in_r²SCAN+rVV10": {"lowest site": {"nearest_neighbours_A": "2 O at 2.33, 1 O at 2.71, 1 O at 3.43, 2 Ti at 3.46, 1 Ti at 3.61, 2 O at 3.61, 2 Ti at 3.74", "height_over_the_clean_slab's_outermost_atom_A": 1.33, "most_displaced_atom_of_the_slab": "O, by 0.16 Å", "adatom's_Bader_charge_e": 0.81, "adatom's_Hirshfeld_moment_muB": 0.0, "cell's_moment_muB": 1.0, "highest_filled_and_lowest_empty_level_at_the_sampled_k_points_from_the_vacuum_eV": {"HSE06+D3(BJ)": [-4.04, -3.81]}, "atoms_around_the_adatom_A": "In 0.00 0.00 0.00; O 1.80 -0.72 -1.31; O -1.80 -0.72 -1.31; O 0.00 0.84 -2.58; O 0.00 -2.79 -1.99; Ti 1.91 0.51 -2.84; Ti -1.91 0.51 -2.84; Ti 0.00 2.86 -2.21; O 1.89 2.32 -2.02; O -1.89 2.32 -2.02; Ti 1.90 -2.31 -2.24; Ti -1.90 -2.31 -2.24"}, "saddle of the hop in the easiest direction": {"energy_over_the_lowest_site_eV": 0.464, "nearest_neighbours_A": "1 O at 2.19, 1 O at 2.62, 1 Ti at 3.27, 2 O at 3.59, 2 Ti at 3.81", "height_over_the_clean_slab's_outermost_atom_A": 1.68, "most_displaced_atom_of_the_slab": "O, by 0.21 Å", "adatom's_Bader_charge_e": 0.8, "adatom's_Hirshfeld_moment_muB": 0.0, "cell's_moment_muB": 1.0, "highest_filled_and_lowest_empty_level_at_the_sampled_k_points_from_the_vacuum_eV": {"HSE06+D3(BJ)": [-3.68, -3.46]}, "adatom's_rough_share_of_the_motion_along_the_path": 0.98, "atoms_around_the_adatom_A": "In 0.00 0.00 0.00; O 0.00 -1.44 -1.65; O 0.00 1.48 -2.16; Ti 0.00 -0.24 -3.26; O -1.87 0.12 -3.07; O 1.87 0.12 -3.07; Ti -1.90 2.10 -2.55; Ti 1.90 2.09 -2.55; Ti 0.00 -3.06 -2.57"}, "saddle of the hop in another direction": {"energy_over_the_lowest_site_eV": 0.944, "nearest_neighbours_A": "1 O at 2.23, 1 O at 3.30, 1 Ti at 3.38, 1 Ti at 3.39, 1 O at 3.39, 1 O at 3.40, 1 Ti at 3.63", "height_over_the_clean_slab's_outermost_atom_A": 1.74, "most_displaced_atom_of_the_slab": "O, by 0.19 Å", "adatom's_Bader_charge_e": 0.81, "adatom's_Hirshfeld_moment_muB": 0.0, "cell's_moment_muB": 1.0, "highest_filled_and_lowest_empty_level_at_the_sampled_k_points_from_the_vacuum_eV": {"HSE06+D3(BJ)": [-3.43, -3.23]}, "adatom's_rough_share_of_the_motion_along_the_path": 0.94, "atoms_around_the_adatom_A": "In 0.00 0.00 0.00; O 0.00 0.15 -2.23; O 0.00 -2.82 -1.71; Ti 1.95 0.70 -2.68; Ti -1.95 0.70 -2.68; O 1.86 2.25 -1.74; O -1.86 2.25 -1.74; Ti 0.00 -1.69 -3.21; O 1.87 -1.26 -3.12; O -1.87 -1.26 -3.12"}}, "clean_surface": {"band_edges_on_a_Γ_centred_2x2_mesh_from_the_vacuum_eV": {"r²SCAN+rVV10": [-7.74, -4.99], "HSE06+D3(BJ)": [-8.47, -4.58]}, "the_same_at_the_k_points_of_the_adatom's_runs,_which_can_miss_the_edges": {"r²SCAN+rVV10": [-7.77, -4.86], "HSE06+D3(BJ)": [-8.5, -4.44]}}, "free_atom": {"moment_muB": {"r²SCAN+rVV10": 1.0, "rev-vdW-DF2": 1.0, "PBEsol": 1.0, "HSE06+D3(BJ)": 1.0}}, "notes_on_the_results": {"doubts": ["The search in r²SCAN+rVV10 ended with a site or path that DFT hadn't converged and that might change a barrier.", "For the saddle of the hop in the easiest direction, the program warned in HSE06+D3(BJ) that D3's coefficients switch near this geometry, which affects the adsorption energy.", "For the lowest site, saddle of the hop in the easiest direction and saddle of the hop in another direction, the program warned in HSE06+D3(BJ) that the gap may close between the k-points."]}, "run_times": ["r²SCAN+rVV10 relaxation of a clean slab (144 atoms): 575 s on 16 vCPUs (Intel Xeon).", "search for sites and paths on the learned potential PET-MAD-S v1.6.0 (145 atoms): 880 s on 16 vCPUs (AMD EPYC).", "r²SCAN+rVV10 single points that steer the search in the DFT code, 8 runs (145 atoms): 109 to 465 s each on 16 vCPUs (AMD EPYC, AMD EPYC 9755, Intel Xeon, Intel Xeon 6975P-C, Intel Xeon Platinum 8488C).", "search for sites and paths on the learned potential PET-MAD-S v1.6.0, corrected to the DFT points so far, 5 runs (145 atoms): 1,016 to 4,673 s each on 16 vCPUs (AMD EPYC, Intel Xeon).", "r²SCAN+rVV10 points that settle a minimum, and its search for lower states, in the DFT code (145 atoms): 2,062 s on 16 vCPUs (Intel Xeon).", "r²SCAN+rVV10 points that settle a saddle, and its search for lower states, in the DFT code, 7 runs (145 atoms): 877 to 3,342 s each on 16 vCPUs (AMD EPYC, Intel Xeon).", "r²SCAN+rVV10 single point of a clean slab, with the search for lower states, in the DFT code (144 atoms): 631 s on 16 vCPUs (Intel Xeon).", "r²SCAN+rVV10 states of a free atom in the DFT code (1 atoms): 224 s on 8 vCPUs (AMD EPYC).", "r²SCAN+rVV10 single point of a clean slab, for its band edges, in the DFT code (144 atoms): 10 s on one H200.", "r²SCAN+rVV10 single points for the adatom's vibrations in the DFT code, 3 runs (145 atoms): 534 to 1,105 s each on 16 vCPUs (AMD EPYC, Intel Xeon).", "rev-vdW-DF2 relaxation of a clean slab, 2 runs (144 atoms): 95 to 493 s each on 16 vCPUs (AMD EPYC 9755, Intel Xeon).", "rev-vdW-DF2 single point of a clean slab, with the search for lower states, in the DFT code (144 atoms): 409 s on 16 vCPUs (Intel Xeon).", "rev-vdW-DF2 states of a free atom in the DFT code (1 atoms): 142 s on 8 vCPUs (AMD EPYC).", "rev-vdW-DF2 points that settle a minimum, and its search for lower states, in the DFT code (145 atoms): 421 s on 16 vCPUs (AMD EPYC).", "rev-vdW-DF2 points that settle a saddle, and its search for lower states, in the DFT code, 3 runs (145 atoms): 530 to 718 s each on 16 vCPUs (AMD EPYC, Intel Xeon).", "PBEsol relaxation of a clean slab, 2 runs (144 atoms): 51 to 389 s each on 16 vCPUs (AMD EPYC 9755).", "PBEsol single point of a clean slab, with the search for lower states, in the DFT code (144 atoms): 182 s on 16 vCPUs (Intel Xeon 6975P-C).", "PBEsol states of a free atom in the DFT code (1 atoms): 118 s on 8 vCPUs (AMD EPYC).", "PBEsol points that settle a minimum, and its search for lower states, in the DFT code (145 atoms): 319 s on 16 vCPUs (AMD EPYC).", "PBEsol points that settle a saddle, and its search for lower states, in the DFT code, 3 runs (145 atoms): 401 to 1,529 s each on 16 vCPUs (AMD EPYC, Intel Xeon).", "HSE06+D3(BJ) single point of a clean slab, with the search for lower states, in the DFT code (144 atoms): 79 s on one H100.", "HSE06+D3(BJ) states of a free atom in the DFT code (1 atoms): 234 s on 8 vCPUs (AMD EPYC).", "HSE06+D3(BJ) single point of a clean slab, for its band edges, in the DFT code (144 atoms): 15 s on one H100.", "HSE06+D3(BJ) single points, with the search for lower states, in the DFT code, 2 runs (145 atoms): 223 to 233 s each on one H100.", "r²SCAN+rVV10 single points for the adatom's vibrations in the DFT code (145 atoms): 32 s on one H100.", "rev-vdW-DF2 points that settle a saddle, and its search for lower states, in the DFT code, 2 runs (145 atoms): 54 to 55 s each on one H100.", "PBEsol points that settle a saddle, and its search for lower states, in the DFT code, 2 runs (145 atoms): 39 s each on one H100."]}